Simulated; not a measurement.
{"formula": "Sc3Cu2Ag3", "space_group": "P-62m", "property": "optical response and colour of a metal", "method": {"name": "r²SCAN", "program": "dft", "known_error": "In our tests on 21 metals, its reflectance near 633 nm missed the measured one by 4 percentage points in the median, but by 19 to 28 in copper, TiN and AuAl₂, and in an earlier test by 38 in VN."}, "notes": ["The spectrum is that of independent particles, without local fields or spin–orbit coupling. The free electrons' damping isn't calculated, but taken as 0.1 eV. The transitions between bands are smeared by 0.1 eV, and their lifetimes, which would smooth peaks and dips, are left out.", "A reflectance is a flat surface's at normal incidence, and the colour is that of its mirror reflection in daylight. They and ε are means over polarisations. The film is free-standing and has that mean ε, and the sunlight is AM1.5G. The sphere is far smaller than the wavelength, and a value for a range is a mean over photon energy. The dip is the lowest clear local minimum from 390 to 750 nm, and its place is only rough.", "r²SCAN puts the filled d bands of Cu and Ag too high, so any transitions from them begin too low, in a true metal by some tenths of an eV.", "The lowest plasmon is taken as the first energy at which ε₁ rises through zero with an ε₂ under 2, or under 5 if that zero is sharp. The strongest peak of energy loss can lie far higher. Over 8 eV ε₁ often grazes zero, so the plasmon can be many eV wide, and another zero could have counted. Its energy hasn't been tested against measurement."], "structure": {"cell": {"a": 7.05, "c": 3.341}, "sites": [["Sc", "3f", 0.4125, 0, 0], ["Cu", "2d", "1/3", "2/3", 0.5], ["Ag", "3g", 0.7652, 0, 0.5]], "relaxed_in": "r²SCAN", "starting_structure": "a calculated one from the Alexandria database"}, "values": {"unscreened_plasma_energy_of_free_electrons_eV": 3.18, "least_unscreened_plasma_energy_over_polarisations_eV": 2.8, "polarisation_of_plasmon_and_onset": "along c", "lowest_plasmon_eV": 10.88, "interband_onset_eV": null, "reflectance_percent": {"450 nm": 47, "550 nm": 55, "633 nm": 58, "650 nm": 57}, "permittivity_at_633_nm": {"ε1": -5.4, "ε2": 18}, "dip_in_reflectance": {"wavelength_nm": 720, "reflectance_percent": 52}, "interband_ε2": {"0.5 eV": 79, "0.75 eV": 62, "1 eV": 46, "1.25 eV": 23, "1.5 eV": 14, "2 eV": 17, "3 eV": 7.4, "5 eV": 7.0}, "plasmonic_quality_−ε1/ε2_at_633_nm": 0.3, "colour_CIELAB": {"L*": 80, "a*": -2, "b*": 8, "C*": 8}, "sunlight_absorbed_by_an_opaque_piece_percent": 38, "daylight_through_a_10_nm_film_percent": 32, "width_of_hyperbolic_range_eV": 0.0, "absorption_of_a_small_sphere_in_water_um2_per_um3": {"400 to 700 nm": 26, "700 to 1350 nm": 6.5}, "mean_interband_ε2_from_800_to_2500_nm": 41}, "ground_state": {"method": "r²SCAN", "program": "dft", "energy_above_hull_meV_per_atom": 48, "magnetic_order": "none"}, "notes_on_the_results": {"notes": ["The free electrons' plasma energy is 3.18 eV (2.8 across c and 3.8 along c). The plasmon is given for light polarised along c, where the crystal conducts best. That polarisation's ε₁ first rises through zero at 3.41 eV, but with an ε₂ of 6.8 that is too damped to count as a plasmon. The lowest zero that is sharp, or has little loss, is the plasmon at 10.88 eV.", "Up to 8 eV, the mean ε₂ of the transitions between bands has local peaks of 18 at 1.9 eV and 8.3 at 4.1 eV. For light polarised along c, the ε₂ of the transitions between bands is already over 1 at 0.3 eV, the lowest energy that is looked at, so no onset is given. A clear window, in which it stays under 1 just above the plasmon, is looked for only where the plasmon lies under 5 eV.", "At 633 nm, depending on the polarisation, it reflects 59% across c and 57% along c, a contrast of 3 points by the unrounded values.", "Between 0.5 and 5 eV, a small sphere of it in water absorbs with its most prominent peak at 3.20 eV, where its cross-section for each volume is 44 μm² per μm³ and ε is −2.1 + 7.2i for the polarisation that absorbs most. By 5 eV that cross-section has risen further, to 65. The sphere's plasmon needs ε₁ near −3.5 and a small ε₂.", "From 3.95 eV to 4.47 eV, ε₁ is negative for one polarisation and positive for another, and that is the widest of several such stretches. But to count as hyperbolic it has to be larger in size than ε₂ in both, and no such range is 0.05 eV wide. Within that stretch it comes nearest at 4.17 eV, where ε is 1.0 + 7.9i across c and −1.1 + 8.6i along c."]}, "run_times": {"this_property": ["r²SCAN single point with independent-particle optics (8 atoms, 468 k-points, 123 bands, k·p interpolation between the k-points): 2.3 min on 4 vCPUs (Intel Xeon)."]}}